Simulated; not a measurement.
{"formula": "BiI3", "space_group": "R-3", "property": "point defect", "of": {"defect": "interstitial Li"}, "method": {"name": "HSE06 supercell at one k-point, with the atoms held where r²SCAN+rVV10 left them after a search in PBEsol, and corrected for its size", "program": "VASP 6.6.1, with our DFT code for the band gap and the permittivities, and pydefect 0.10.1 for the correction"}, "notes": ["Charges from +1 to −1 were calculated, in a supercell of 48 atoms whose images lie 13.5 Å apart. There, at one mean-value k-point, away from Γ, VASP relaxed eleven defect structures with PBEsol, and then, with r²SCAN+rVV10, the best at each charge that the defect held. A relaxation stops, often at its first step in the second functional, once it is predicted to gain under 4 meV more in the first or 8 meV in the second, and that gain is counted. One that runs out of steps may have up to 50 meV left. The size correction (after Kumagai and Oba) uses a static permittivity of 6.1 to 16.1 by axis.", "Only the nearest neighbours are listed, so longer bonds may be left out.", "In such a compound of Bi, HSE06's gap may be too wide as well as too narrow, and the levels' depths err with it.", "The remaining notes are on the crystal's structure and ground state.", "Without spin–orbit coupling, the gap in r²SCAN+rVV10 of a compound of Pb, Bi or Po can be far wider than the real one, as it is in PbTe and Bi₂Te₃.", "With spin–orbit coupling a gap in r²SCAN+rVV10 is usually too narrow, so it needn't be nearer the real one than the gap without."], "caution": "Some of these results are doubtful; see the notes after them.", "structure": {"cell": {"a": 7.55, "c": 20.871}, "sites": [["Bi", "6c", 0, 0, 0.1666], ["I", "18f", 0.0033, 0.3353, 0.9198]], "relaxed_in": "r²SCAN+rVV10", "starting_structure": "a measured one from the Crystallography Open Database"}, "values": {"host_band_gap_eV": 3.08, "stable_charges": null, "transition_levels": null}, "ground_state": {"method": "r²SCAN+rVV10", "program": "our DFT code", "energy_above_hull_meV_per_atom": 0, "magnetic_order": "none"}, "notes_on_the_results": {"notes": ["VASP then ran HSE06 on three of the defect's structures and on the perfect cell, with the atoms held. Those are the states that were stable in r²SCAN or might become so, and the hybrid hasn't tested any other charge. The valence-band top is the perfect cell's highest level, moved by r²SCAN's step from its k-point to the true top, and the gap of 3.1 eV is HSE06's by our DFT code. These values leave out spin–orbit coupling, which narrows the ground state's gap by 1.22 eV.", "The study in r²SCAN has these doubts. A charge more negative than 0 would be unusual for this defect, and isn't counted. By this method an electron also traps itself in the perfect crystal, by 0.33 eV, so no more than the rest of its depth binds it to the defect. Whether a charge more negative than 0 is stable isn't known, since that turns on an energy that this method can't give. The hybrid ran only on its structures, so a level beside a charge of −1 isn't settled here either.", "As the Fermi level rises through the gap, the defect's charge seems to go from +1 to −1. (+1/−1) isn't settled: at a charge of 0, the study in r²SCAN, with self-interaction taken out, traps its electron, and the hybrid binds it less than that study does, and by under 0.6 eV if at all, on a structure from that study. Whatever that state's energy, the charges +1 and −1 cross 2.51 eV above the valence-band top and 0.57 eV below the conduction-band bottom, so the donor level is at least that deep. The charge of −1 may not be stable at all, since the state at a charge of 0 may lie lower.", "Counting from the valence-band top, the study from r²SCAN+rVV10's energies, in the same gap, has (+1/0) at 2.46 eV; (0/−1) at 2.56 eV. That study's energy at a charge of 0 isn't plain r²SCAN's, whose self-interaction tends to spread a carrier. The trapped electron's energy is taken from its orbital, as calculated in the same structure without that carrier. Not all of that study's levels are settled.", "At a charge of +1, it has 6 I at 3.00 to 3.04 Å. At a charge of −1, it has 4 I at 2.60 to 3.00 Å, and 2 Bi atoms have moved 0.6 to 0.9 Å off their sites.", "With self-interaction taken out, the study in r²SCAN traps an electron 0.62 eV from the conduction-band bottom, at a charge of 0. Methods can differ by half an eV or more on such a carrier, even on one structure.", "At a charge of −1 the defect has more electrons than its kind usually holds. The extra electrons may be trapped on the host's atoms beside it, and no run shows whether they would be lower if trapped far away.", "These further numbers aren't settled. A state at a charge of 0 isn't counted, since a carrier is bound less than in r²SCAN with its self-interaction taken out. If it is counted, then by HSE06's own states, at +1, 0 and −1, the metastable (+1/0) lies 0.32 eV below the conduction-band bottom."], "on_the_method": {"known_error": "This sort of defect wasn't checked systematically, but donors' levels deeper than 0.1 eV were 0.3 eV from measured ones on average, and anion vacancies' 0.5 eV."}}, "run_times": {"this_property": ["Our DFT code, r²SCAN single point, 2 runs (8 atoms): 5 s (3×3×3 k-mesh) and 10 s (5×5×5 k-mesh) on 4 vCPUs (AMD EPYC).", "Our DFT code, r²SCAN single point with band energies, 3 runs (8 atoms, 3×3×3 k-mesh): from 9 s (bands at 25 k-points) to 12 s (bands at 52 k-points) on 4 vCPUs (AMD EPYC), summing to 32 s.", "Our DFT code, HSE06 single point with band energies (8 atoms, 3×3×3 k-mesh, bands at 4 k-points): 55 s on 16 vCPUs (AMD EPYC).", "Our DFT code, r²SCAN single point with band energies (8 atoms, 4×4×4 k-mesh, bands at 4 k-points): 13 s on 4 vCPUs (AMD EPYC).", "Our DFT code, r²SCAN DFPT Γ-point phonons, permittivity and Born charges with their ground state (8 atoms, 4×4×4 k-mesh, further k-points of its own for the field's response): 80 s on 4 vCPUs (AMD EPYC 9R45).", "pydefect, finite-size charge corrections, 20 runs: 2 to 3 s each on 4 vCPUs, summing to 42 s.", "Its runs, timed or not, include those on the perfect crystal, and the semilocal search for the defect's structures."]}}